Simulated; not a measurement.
{"formula": "LuCoO2", "space_group": "R-3m", "property": "effective masses", "method": {"name": "r²SCAN+U without spin–orbit coupling or phonons, as the bare bands' conductivity masses, averaged over each edge's carriers at 300 K", "program": "The DFT code and BoltzTraP2 26.3.1", "known_error": "We have no test on magnets, whose masses depend strongly on the functional and the U."}, "notes": ["A carrier's mass is the harmonic mean over directions.", "The distance to the next band is the least at one k-point, among the states within 0.1 eV of the edge.", "The masses are averaged over magnetic domains.", "r²SCAN puts lutetium's filled 4f level too high, so it may form the valence top here or mix into it, where a real crystal's doesn't.", "The moments are held in their order, which a real crystal may have lost at 300 K. Another order, even of nearly the same energy, can halve or double a heavy mass.", "These masses can depend strongly on the U, and with the same U two codes differed by a quarter in one of our tests. Real carriers in such a crystal may hop as small polarons, which are left out.", "The remaining notes are on the crystal's structure and ground state.", "In our tests on oxides, the gap in r²SCAN with a U missed measured ones by 0.5 eV on average, and was about as often too wide as too narrow.", "r²SCAN+U can choose the wrong magnetic order, or give one to a crystal that really has none."], "caution": "The crystal's structure or ground state is in some doubt; see the notes after the results.", "values": {"electron_mass_mₑ": 0.59, "electron_masses_by_direction_mₑ": {"in the ab plane": 0.51, "along c": 0.85}, "electron_density_of_states_mass_mₑ": 1.4, "effective_density_of_conduction_states_at_300_K_per_cm3": 4.1e+19, "distance_to_the_next_conduction_band_of_its_spin_eV": 0.35, "hole_mass_mₑ": 1.0, "hole_masses_by_direction_mₑ": {"in the ab plane": 0.69, "along c": 20}, "hole_density_of_states_mass_mₑ": 3.3, "effective_density_of_valence_states_at_300_K_per_cm3": 1.5e+20, "distance_to_the_next_valence_band_of_its_spin_eV": 0.93}, "structure": {"cell": {"a": 3.444, "c": 17.181}, "sites": [["Lu", "3a", 0, 0, 0], ["Co", "3b", 0, 0, 0.5], ["O", "6c", 0, 0, 0.3924]], "relaxed_in": "r²SCAN+U (U = 2.3 eV on Co)", "starting_structure": "a calculated one from the Alexandria database"}, "ground_state": {"method": "r²SCAN+U", "program": "dft", "energy_above_hull_meV_per_atom": 227, "magnetic_order": "antiferromagnetic"}, "notes_on_the_results": {"notes": ["The magnetic cell is twice as large as the crystal's primitive cell. That folds the bands, so the next band can be the same one, brought from another wavevector.", "The remaining notes are on the crystal's structure and ground state.", "The lowest calculated mixture of competing phases rests on the fitted energy of Co, with which that metal's compounds are usually off by 0.1 eV for each of its atoms, and seldom by over 0.3. Alloys and other metal-rich compounds of Co are left out in r²SCAN+U, and one of them might lower the mixture."]}, "run_times": {"this_property": ["r²SCAN+U single point with band energies, 5 runs (8 atoms, 392 k-points, spin-polarised): from 8 s (bands at 121 k-points) to 29 s (bands at 259 k-points) on 16 vCPUs, summing to 84 s.", "BoltzTraP2, band interpolation and Boltzmann transport (8 atoms, 6 bands, 640 irreducible k-points): 9 s on 4 vCPUs (Intel Xeon).", "Together these used 23 vCPU-minutes."]}}